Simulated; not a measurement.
{"formula": "FeSe2", "space_group": "Pnnm", "property": "sound speeds, the Debye temperature, and rough estimates of the thermal conductivity", "method": {"name": "Christoffel's equation for sound, starting from the crystal as relaxed in MS2", "program": "VASP 6.6.1", "run_in": "MS2", "by_quantity": ["Debye temperature, longitudinal speed of sound, transverse speed of sound: MS2, from the elastic constants"], "in_general": "The elastic constants, from strained cells in the ground state's own method, give the speeds and the Debye temperature. Cahill's model gives the conductivity of a glass, and Slack's formula a rough one for the crystal, with no scattering calculated and the anharmonicity guessed from Poisson's ratio. In our test on 51 measured crystals, with r²SCAN's elastic constants, Slack's was typically off by a factor of 2.6, either way. The ground state's own program gives the stresses. Our own scripts fit the elastic constants to them, and apply the published formulas."}, "values": {"longitudinal_sound_speed_of_a_polycrystal_in_km/s": 5.91, "shear_sound_speed_of_a_polycrystal_in_km/s": 3.72, "Debye_mean_of_the_sound_speeds_in_km/s": 4.08, "highest_sound_speed_in_any_direction_in_km/s": 6.46, "lowest_sound_speed_in_any_direction_in_km/s": 3.2, "acoustic_impedance_of_a_polycrystal_in_MRayl": 42.6, "Debye_temperature_from_the_elastic_constants_in_K": 478, "least_lattice_thermal_conductivity_at_300_K_by_Cahill's_model_in_W/(m_K)": 1.0, "lattice_thermal_conductivity_at_300_K_by_Slack's_formula_in_W/(m_K)": 47.6}, "structure": {"cell": {"a": 4.754, "b": 5.759, "c": 3.596}, "sites": [["Fe", "2a", 0, 0, 0], ["Se", "4g", 0.2094, 0.3726, 0]], "relaxed_in": "MS2", "starting_structure": "a measured one from the Crystallography Open Database"}, "notes_on_the_results": {"notes": ["Sound, from the elastic constants by VASP's MS2: in a polycrystal 5.91 km/s lengthwise and 3.72 in shear, from a bulk modulus of 119 GPa, a shear modulus of 100 GPa and a density of 7.21 g/cm³. Its acoustic impedance is 42.6 MRayl.", "The three waves' speeds in km/s are 5.88, 4.04 and 3.85 along a; 6.46, 4.04 and 3.20 along b; 5.67, 3.85 and 3.20 along c. Over all directions they range from 3.20 to 6.46.", "Debye temperature: 478 K, from a mean speed of 4.08 km/s, which is over the single crystal's directions and weights the slowest waves most.", "Cahill's model gives 1.00 W/(m K) at 300 K for the conductivity that its lattice would have as a glass, which is roughly the least that it could have.", "Slack's formula gives 48 W/(m K) at 300 K, for 6 atoms in the primitive cell and a Grüneisen parameter of 1.18, which is only guessed from Poisson's ratio, 0.17. No scattering of phonons was calculated."]}, "run_times": {"this_calculation": ["The learned potential PET-OMat, finite-difference Hessian to precondition DFT's relaxation, 6 runs (6 atoms): 17 to 18 s each on 4 vCPUs (AMD EPYC), summing to 1.8 min.", "VASP, MS2 relaxation in a fixed cell for the elastic constants, 6 runs (6 atoms, 200 k-points, 3 steps): 3.1 to 3.8 min each on 16 vCPUs, summing to 21 min.", "Together these used 5.8 vCPU-hours."]}}